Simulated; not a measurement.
{"formula": "V3SiN", "space_group": "Cmcm", "property": "plasma frequency and Fermi velocity", "method": {"name": "r²SCAN", "program": "The DFT code and BoltzTraP2 26.3.1", "known_error": "In our tests on 28 metals, its plasma frequencies missed the measured ones by 13% in the median and were mostly too high, most of all in the magnets Fe and FeSn, at 1.7 and 2.6 times the measured."}, "notes": ["BoltzTraP2 interpolated the bands from 2097 irreducible k-points. The sums over the Fermi surface are at 300 K, without spin–orbit coupling. The plasma frequency is Drude's, unscreened. All electrons are taken to have one mean free path λ, which isn't calculated. Correlations that make electrons heavier are left out."], "values": {"plasma_frequency_eV": 3.16, "rms_fermi_velocity_1e5_m_per_s": 2.88, "resistivity_times_mean_free_path_1e-16_ohm_m2": 15.3, "lowest_plasma_frequency_eV": 2.93, "highest_plasma_frequency_eV": 3.54, "resistivity_times_mean_free_path_along_best_axis_1e-16_ohm_m2": 12.6, "resistivity_times_mean_free_path_along_worst_axis_1e-16_ohm_m2": 18.4}, "structure": {"cell": {"a": 3.006, "b": 9.785, "c": 7.646}, "sites": [["V", "4c", 0, 0.0469, 0.25], ["V", "8f", 0, 0.3673, 0.0455], ["Si", "4c", 0, 0.746, 0.25], ["N", "4a", 0, 0, 0]], "relaxed_in": "r²SCAN", "starting_structure": "a calculated one, made by putting other elements into a structure from the Materials Project or the Crystallography Open Database and relaxing it with the learned potential PET-OMat"}, "ground_state": {"method": "r²SCAN", "program": "dft", "energy_above_hull_meV_per_atom": 31, "magnetic_order": "none"}, "notes_on_the_results": {"notes": ["The plasma frequency is 3.54 eV along c, 2.97 along a and 2.93 along b, with a root mean square of 3.16. On their own k-mesh, these sums have 0.52 states per eV and atom at the Fermi level.", "The resistivity times λ is 12.6 × 10⁻¹⁶ Ω m² along c, 15.9 along a and 18.4 along b, with a harmonic mean of 15.3."]}, "run_times": {"this_property": ["r²SCAN single point with band energies (10 atoms, 432 k-points, bands at 120 k-points): 17 s on 4 vCPUs (AMD EPYC).", "r²SCAN single point with band energies, 7 runs (10 atoms, 432 k-points): from 9 s (bands at 306 k-points) to 15 s (bands at 1,049 k-points) on 16 vCPUs (AMD EPYC), summing to 85 s.", "BoltzTraP2, band interpolation and Boltzmann transport, 4 runs (10 atoms, 7 bands): from 5 s (306 irreducible k-points) to 29 s (2,097 irreducible k-points) on 4 vCPUs (AMD EPYC), summing to 48 s.", "Together these used 27 vCPU-minutes."]}}